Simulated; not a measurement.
{"formula": "BaNi8P4", "space_group": "I4/m", "property": "relaxed structure and formation energy", "method": {"name": "r²SCAN", "program": "dft", "known_error": "On compounds other than oxides and halides in our tests, it missed measured formation enthalpies by 0.06 eV per atom and volumes by 1.6% on average. Its competing phases and elements may have used any of our builds. Put on one zero, their energies agreed within 0.13 meV per atom in nine of ten, but about one magnetic run in fifty ended in another state."}, "notes": ["A learned potential took the relaxation's first steps, and DFT finished it. No distortion of lower symmetry was looked for, except any that an order of spins or orbitals brings, so the crystal may be unstable against one.", "The hull is built from a list of measured and predicted phases of these elements, in the same method. Most of those were relaxed by a learned potential and then loosely by DFT, which in a few left the potential's cell as it was.", "In our tests the cohesive energies of 22 transition metals missed by 0.4 eV per atom on average, and a compound carries its elements' errors in proportion.", "The states at the Fermi level are averaged over about 0.1 eV.", "A label such as Ni1 counts that element's sites, in the structure's order.", "The formation energy is relative to bcc Ba, ferromagnetic fcc Ni and black P (measured enthalpies usually start from red P or else from white P, which lies higher).", "Our list of phases has no other structure of this formula, so none was compared."], "values": {"formation_energy_eV_per_atom": -0.673, "energy_above_hull_meV_per_atom": 5, "cohesive_energy_eV_per_atom": 4.74, "band_gap_eV": 0.0, "states_at_fermi_level_per_eV_per_atom": 0.57, "unenhanced_sommerfeld_coefficient_mJ_per_K2_per_mol_of_atoms": 1.34, "density_g_per_cm3": 6.93, "volume_Å3_per_atom": 13.47, "magnetic_order": "none", "dimensions_of_bonding": 3, "is_polar": false, "nearest_neighbours_Å": {"Ni–P": 2.15, "Ba–P": 3.32}, "neighbours": {"Ba": "8 P at 3.32 Å [BaP₈ cube]", "Ni1": "3 P (1 at 2.18 and 2 at 2.23 Å) and 8 Ni at 2.45 to 2.62 Å", "Ni2": "4 P (1 at 2.15, 1 at 2.31 and 2 at 2.48 Å) and 5 Ni (1 at 2.45, 2 at 2.51 and 2 at 2.60 Å) [NiP₄ tetrahedron, uneven bonds, angles 94 to 124°]", "P": "7 Ni at 2.15 to 2.48 Å and 2 Ba at 3.32 Å"}, "shortest_distances_of_other_pairs_Å": {"Ba–Ni": 3.52, "Ba–Ba": 3.62}, "lowest_mixture_of_other_formulas": [{"formula": "BaNi9P5", "space_group": "P6_3/mmc", "share_of_atoms": 0.865, "formation_energy_eV_per_atom": -0.716, "structure_is_from": "the Materials Project"}, {"formula": "Ni", "share_of_atoms": 0.077}, {"formula": "BaNiP", "space_group": "Cmce", "share_of_atoms": 0.058, "formation_energy_eV_per_atom": -1.016, "structure_is_by_analogy": true}], "energy_above_that_mixture_meV_per_atom": 5}, "structure": {"cell": {"a": 9.838, "c": 3.619}, "sites": [["Ba", "2a", 0, 0, 0], ["Ni", "8h", 0.0126, 0.3672, 0], ["Ni", "8h", 0.2357, 0.6562, 0], ["P", "8h", 0.2277, 0.4212, 0]], "relaxed_in": "r²SCAN", "before_relaxation": {"source": "a calculated one from the Open Quantum Materials Database", "space_group": "I4/m", "cell": {"a": 9.871, "c": 3.664}, "sites": [["Ba", "2a", 0, 0, 0], ["Ni", "8h", 0.0136, 0.3664, 0], ["Ni", "8h", 0.236, 0.6571, 0], ["P", "8h", 0.2284, 0.423, 0]]}}, "notes_on_the_results": {"notes": ["Through its 8 P, Ba shares faces with 2 Ba, edges with 16 Ni, and corners with 24 Ni. Through its 3 P, Ni1 shares edges with 1 Ba and 3 Ni, and corners with 4 Ba and 12 Ni (Ni–P–Ni 72 to 137°). Through its 4 P, Ni2 shares edges with 3 Ba and 5 Ni, and corners with 2 Ba and 14 Ni (Ni–P–Ni 94 to 146°).", "The relaxed crystal is itself among the listed phases, one from OQMD.", "No lower state came from starting with parallel or opposed spins."]}, "run_times": {"relaxation_and_ground_state": ["The learned potential PET-OMat, first guess at the structure, which DFT may not use (13 atoms): 13 s on 4 vCPUs (AMD EPYC).", "r²SCAN single point, 6 runs (13 atoms): from 13 s (180 k-points, light settings) to 24 s (180 k-points, spin-polarised, light settings) on 4 vCPUs, summing to 2.0 min.", "r²SCAN single point, 6 runs: from 10 s (26 atoms, 90 k-points, spin-polarised, light settings) to 15 s (13 atoms, 180 k-points, spin-polarised, light settings) on 16 vCPUs (AMD EPYC), summing to 73 s.", "r²SCAN relaxation (13 atoms, 320 k-points, 5 steps): 10 s on 16 vCPUs (AMD EPYC).", "r²SCAN single point with band energies (13 atoms, 324 k-points, bands at 195 k-points): 16 s on 16 vCPUs (AMD EPYC).", "Together these used 35 vCPU-minutes."]}}